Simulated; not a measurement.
{"formula": "BaMg2NiIn", "space_group": "P4/mmm", "property": "Bader charges", "method": {"name": "r²SCAN, with Bader's analysis of the density", "program": "our DFT code", "known_error": "In our tests on over 100 crystals, our DFT code's and VASP's mean charges of an element differed by 0.01 e in the median, and by about 0.3 e at most, in perchlorates, where our DFT code's match a calculation with all the electrons."}, "notes": ["A Bader charge is not an oxidation state: in a salt it's usually smaller, and in an alloy it also counts how the atoms share the space.", "Our own script averages the atoms' charges, and gives any maximum of the density on a bond between two like atoms of a non-metal or metalloid to those atoms.", "Electrons between the atoms, as in an electride, count as an atom's unless the density has a maximum there.", "The remaining notes are on the crystal's structure and ground state.", "r²SCAN can give a metal moments that are too large, or that the real one lacks, and can choose the wrong order."], "values": {"mean_charges_e": {"Ba": 0.96, "Mg": 1.16, "Ni": -2.71, "In": -0.57}, "mean_basin_volumes_Å3": {"Ba": 30.7, "Mg": 12.2, "Ni": 39.5, "In": 33.3}}, "structure": {"cell": {"a": 5.061, "c": 4.996}, "sites": [["Ba", "1a", 0, 0, 0], ["Mg", "2e", 0, 0.5, 0.5], ["Ni", "1d", 0.5, 0.5, 0.5], ["In", "1c", 0.5, 0.5, 0]], "relaxed_in": "r²SCAN", "starting_structure": "a calculated one from the Alexandria database"}, "ground_state": {"method": "r²SCAN", "program": "our DFT code", "energy_above_hull_meV_per_atom": 101, "magnetic_order": "ferromagnetic"}, "run_times": {"this_property": ["Our DFT code, r²SCAN single point with Bader charges (5 atoms, 686 k-points, spin-polarised): 78 s on 4 vCPUs (Intel Xeon)."]}}